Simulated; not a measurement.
{"formula": "YAtCl2", "space_group": "C2/m", "property": "refractive index and optical absorption", "method": {"name": "r²SCAN+rVV10 by independent particles, moved to HSE06's gap, without excitons, local fields, phonons or spin–orbit coupling", "program": "dft", "known_error": "In our tests on 54 crystals with direct gaps over 1.2 eV, it missed the refractive index measured below the gap by 3% on average, while Abbe numbers were about a quarter too high, and absorption near the edge was often only half the measured."}, "notes": ["Local fields would lower the index and the absorption most for light polarised perpendicular to its layers. In our tests on four layered semiconductors, that index less the one within the layers was 0.2 to 0.6 too high, so a large birefringence may be half the real one, and a small one many times too small or of the wrong sign. If p, d or f levels of At form a band edge, spin–orbit coupling mixes them, which can brighten a weak or forbidden transition, though not one that parity forbids.", "The onsets rest on HSE06's gap, which is too narrow in such halides, and leave out excitons, which lower a real edge and so take back part of that error. In our tests on five, that gap lay from 1.5 eV under the measured edge of absorption to 0.3 above it.", "Coordinates of k are in the reciprocal axes of the conventional cell.", "The remaining notes are on the crystal's structure and ground state.", "Nearly all the compounds of At from which the hull is built are copies of like elements' compounds, so a missing competing phase is likelier than usual.", "Spin–orbit coupling, left out unless a result names it, is strong in At. In our r²SCAN tests it raised four astatides' formation energies by 0.2 eV per At atom, lowered KAtF₄'s by as much, and narrowed the astatides' gaps by up to 0.9 eV.", "The gap of a halide in r²SCAN+rVV10 is typically 25 to 35% too narrow, by our tests.", "With spin–orbit coupling a gap in r²SCAN+rVV10 is usually too narrow, so it needn't be nearer the real one than the gap without."], "caution": "Some of these results are doubtful; see the notes after them.", "structure": {"cell": {"a": 6.725, "b": 13.084, "c": 6.483, "beta": 99.42}, "sites": [["Y", "4g", 0, 0.1689, 0], ["At", "4i", 0.2277, 0, 0.2833], ["Cl", "8j", 0.2157, 0.3091, 0.2328]], "relaxed_in": "r²SCAN+rVV10", "starting_structure": "a guess, made by putting other elements into another crystal's structure, with its cell estimated from like compounds, by learned potentials and a fit to DFT's volumes"}, "values": {"refractive_index_at_long_wavelengths": 1.93, "electronic_permittivity": 3.73, "refractive_index_at_589_nm": 1.99, "refractive_index_at_589_nm_by_polarisation": {"at 40° from a": 1.89, "at 50° from c": 2.04, "along b": 2.04}, "birefringence_at_long_wavelengths": 0.124, "birefringence_at_589_nm": 0.15, "abbe_number": 20, "onset_of_direct_absorption_at_1_per_μm_eV": 4.14, "onset_above_band_gap_eV": 0.29, "onset_of_direct_absorption_at_10_per_μm_eV": 4.25, "direct_absorption_at_589_nm_per_μm": 0, "efficiency_of_an_ideal_solar_cell_0.5_μm_thick_by_direct_absorption_percent": 0.0}, "ground_state": {"method": "r²SCAN+rVV10", "program": "dft", "energy_above_hull_meV_per_atom": 25, "magnetic_order": "none"}, "notes_on_the_results": {"notes": ["Every transition is moved up by 0.61 eV, which makes the least direct gap 4.10 eV, as in HSE06. The band gap in HSE06 is 3.85 eV, and without phonons nothing is absorbed between the two.", "The transition across r²SCAN+rVV10's least direct gap, at the zone-boundary point k = (0, 1, 0), is weak: its Kane energy 2|p|²/m is 0.22 eV, as a mean over polarisations. The first transition at that point whose mean Kane energy is 1 eV or more lies 0.20 eV higher.", "The polarisations' onsets lie close together: their spread, from where one reaches 1 per μm to where all do, is 0.06 eV.", "Up to 11 eV, the mean ε₂, smoothed by 0.1 eV, has peaks of 3.5 at 5.2 eV, 5.6 at 7.5 eV, 4.0 at 8.8 eV and 4.3 at 10.0 eV.", "Spin–orbit coupling, which is left out, narrows the least direct gap by 0.70 eV, and may move the onsets by as much."]}, "run_times": {"this_property": ["HSE06 single point with band energies (8 atoms, 3×3×3 k-mesh, bands at 7 k-points): 30 s on 16 vCPUs (Intel Xeon).", "r²SCAN+rVV10 single point with independent-particle optics, 2 runs (8 atoms, 80 k-points): 19 s (1 k-point for the optics, 30 empty bands) and 4.1 min (59 empty bands, k·p interpolation between the k-points) on 4 vCPUs (AMD EPYC).", "Together these used 26 vCPU-minutes."]}}